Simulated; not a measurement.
{"formula": "SrCoNb2N4", "space_group": "Cmcm", "property": "plasma frequency and Fermi velocity", "method": {"name": "r²SCAN", "program": "The DFT code and BoltzTraP2 26.3.1", "known_error": "In our tests on 28 metals, its plasma frequencies missed the measured ones by 13% in the median and were mostly too high, most of all in the magnets Fe and FeSn, at 1.7 and 2.6 times the measured."}, "notes": ["BoltzTraP2 interpolated the bands from 3738 irreducible k-points. The sums over the Fermi surface are at 300 K, without spin–orbit coupling. The plasma frequency is Drude's, unscreened. All electrons are taken to have one mean free path λ, which isn't calculated. Correlations that make electrons heavier are left out.", "These are the figures of the magnetic order that is given, and can change much with that order.", "The remaining notes are on the crystal's structure and ground state.", "r²SCAN can give a metal moments that are too large, or that the real one lacks, and can choose the wrong order.", "r²SCAN puts the magnetic metals Cr, Fe and Co too low in energy beside many of their compounds, so this crystal's energy above the hull may be too high."], "caution": "Some of these results are doubtful; see the notes after them.", "values": {"plasma_frequency_eV": 1.2, "rms_fermi_velocity_1e5_m_per_s": 2.43, "resistivity_times_mean_free_path_1e-16_ohm_m2": 91.5, "lowest_plasma_frequency_eV": 0.57, "highest_plasma_frequency_eV": 1.87, "resistivity_times_mean_free_path_along_best_axis_1e-16_ohm_m2": 39.8, "resistivity_times_mean_free_path_along_worst_axis_1e-16_ohm_m2": 297}, "structure": {"cell": {"a": 3.187, "b": 10.842, "c": 10.862}, "sites": [["Sr", "4c", 0, 0.1043, 0.25], ["Co", "4c", 0, 0.8359, 0.25], ["Nb", "8f", 0, 0.3684, 0.0516], ["N", "4a", 0, 0, 0], ["N", "4c", 0, 0.4299, 0.25], ["N", "8f", 0, 0.2679, 0.6059]], "relaxed_in": "r²SCAN", "starting_structure": "a calculated one from the Alexandria database"}, "ground_state": {"method": "r²SCAN", "program": "dft", "energy_above_hull_meV_per_atom": 47, "magnetic_order": "antiferromagnetic"}, "notes_on_the_results": {"notes": ["The plasma frequency is 1.87 eV along a, 0.70 along c and 0.57 along b, with a root mean square of 1.20. On their own k-mesh, these sums have 0.11 states per eV and atom at the Fermi level.", "The resistivity times λ is 39.8 × 10⁻¹⁶ Ω m² along a, 235 along c and 297 along b, with a harmonic mean of 91.5.", "In this method it has few carriers, whose number rests on a slight overlap of the bands, so these figures are only rough.", "The remaining notes are on the crystal's structure and ground state.", "The ground state's bands, in r²SCAN, touch or overlap only slightly, and that functional can close a real gap."]}, "run_times": {"this_property": ["r²SCAN single point with band energies, 14 runs (16 atoms, 576 k-points, spin-polarised): from 40 s (bands at 96 k-points) to 4.1 min (bands at 513 k-points) on 16 vCPUs, summing to 24 min.", "BoltzTraP2, band interpolation and Boltzmann transport, 4 runs (16 atoms, 8 bands): from 4 s (96 irreducible k-points) to 9 s (1,310 irreducible k-points) on 4 vCPUs (AMD EPYC), summing to 21 s.", "BoltzTraP2, band interpolation and Boltzmann transport (16 atoms, 8 bands, 3,738 irreducible k-points): 38 s on 32 vCPUs (AMD EPYC).", "Together these used 6.7 vCPU-hours."]}}